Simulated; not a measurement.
{"formula": "MgAg2Al", "space_group": "P4/mmm", "property": "Bader charges", "method": {"name": "r²SCAN, with Bader's analysis of the density", "program": "our DFT code", "known_error": "In our tests on over 100 crystals, our DFT code's and VASP's mean charges of an element differed by 0.01 e in the median, and by about 0.3 e at most, in perchlorates, where our DFT code's match a calculation with all the electrons."}, "notes": ["A Bader charge is not an oxidation state: in a salt it's usually smaller, and in an alloy it also counts how the atoms share the space.", "Our own script averages the atoms' charges, and gives any maximum of the density on a bond between two like atoms of a non-metal or metalloid to those atoms.", "Electrons between the atoms, as in an electride, count as an atom's unless the density has a maximum there."], "values": {"mean_charges_e": {"Mg": 1.57, "Ag": -1.35, "Al": 1.13}, "mean_basin_volumes_Å3": {"Mg": 6.1, "Ag": 25.4, "Al": 11.0}}, "structure": {"cell": {"a": 3.197, "c": 6.641}, "sites": [["Mg", "1a", 0, 0, 0], ["Ag", "2h", 0.5, 0.5, 0.266], ["Al", "1b", 0, 0, 0.5]], "relaxed_in": "r²SCAN", "starting_structure": "a calculated one from the Open Quantum Materials Database"}, "ground_state": {"method": "r²SCAN", "program": "our DFT code", "energy_above_hull_meV_per_atom": 36, "magnetic_order": "none"}, "notes_on_the_results": {"notes": ["The remaining notes are on the crystal's structure and ground state.", "The crystal lies 36 meV per atom above another structure of this formula, one from the Materials Project in space group Fm-3m."]}, "run_times": {"this_property": ["Our DFT code, r²SCAN single point with Bader charges (4 atoms, 3,072 k-points): 24 s on 4 vCPUs (Intel Xeon)."]}}